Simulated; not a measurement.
{"formula": "KHAs2O6", "space_group": "P2_1/c", "property": "dielectric response", "method": {"name": "r²SCAN perturbation theory, at 0 K", "program": "dft"}, "notes": ["Harmonic stretches of bonds to H lie several per cent above the real ones.", "Any group that turns in the real crystal, and would add to the static permittivity, is held here in one orientation.", "The indices and the reflectance, at normal incidence, hold well below the gap and above the vibrations, and the polarisability is by Clausius and Mossotti's relation. A single permittivity is a mean over directions, and the single index and the reflectance follow from the mean electronic permittivity. The principal indices are listed lowest first, and the birefringence is their spread.", "Tensors have x along a and y in the plane of a and b, and a Born tensor is that of the atom at its site's listed position, with a row for each direction of the field. An element's sites are numbered in the structure's order.", "The listed frequencies are harmonic, at Γ and transverse, with each degenerate set given once. Stability away from Γ wasn't calculated.", "The remaining notes are on the crystal's structure and ground state.", "The gap in r²SCAN is typically 20 to 30% too narrow, by our tests."], "values": {"static_permittivity": 6.63, "electronic_permittivity": 2.73, "ionic_permittivity": 3.9, "refractive_index": 1.65, "principal_refractive_indices": [1.622, 1.66, 1.677], "birefringence": 0.055, "reflectance_below_the_gap": 0.061, "electronic_polarisability_Å3_per_formula_unit": 11.7, "static_permittivity_tensor": [[5.4, 0, -0.52], [0, 6.82, 0], [-0.52, 0, 7.66]], "electronic_permittivity_tensor": [[2.64, 0, -0.02], [0, 2.81, 0], [-0.02, 0, 2.75]], "born_charges_e": [{"site": "K", "mean": 1.25, "tensor": [[1.33, 0, -0.01], [-0.01, 1.22, 0.13], [0.03, 0.06, 1.19]]}, {"site": "H", "mean": 0.72, "tensor": [[0.93, 0.79, 0.55], [0.34, 0.73, 0.36], [0.27, 0.35, 0.51]]}, {"site": "As1", "mean": 3.49, "tensor": [[3.1, -0.1, -0.44], [0.19, 3.72, 0.92], [-0.07, 0.69, 3.66]]}, {"site": "As2", "mean": 4.25, "tensor": [[3.39, -0.84, -0.33], [-0.2, 4.65, 0.25], [-0.57, -0.54, 4.72]]}, {"site": "O1", "mean": -1.54, "tensor": [[-1.89, -0.51, 0.16], [-0.44, -1.41, -0.14], [0.18, -0.12, -1.33]]}, {"site": "O2", "mean": -1.48, "tensor": [[-1.77, -0.34, -0.5], [-0.17, -1.41, -0.17], [-0.33, -0.06, -1.27]]}, {"site": "O3", "mean": -1.66, "tensor": [[-1.05, 0.25, 0.31], [0.24, -1.23, -0.28], [0.32, -0.05, -2.68]]}, {"site": "O4", "mean": -1.54, "tensor": [[-1.41, -0.11, -0.1], [-0.08, -1.72, -0.15], [-0.08, -0.32, -1.48]]}, {"site": "O5", "mean": -1.63, "tensor": [[-1.45, 0.71, 0.46], [0.73, -1.81, -0.62], [0.42, -0.45, -1.63]]}, {"site": "O6", "mean": -1.86, "tensor": [[-1.18, -0.12, -0.1], [-0.15, -2.74, -0.93], [-0.17, -1.21, -1.67]]}], "infrared_active_frequencies_cm-1": [65, 93, 99, 107, 118, 126, 132, 142, 145, 148, 174, 191, 193, 214, 218, 233, 238, 247, 256, 273, 288, 319, 324, 331, 353, 359, 362, 384, 391, 425, 452, 464, 478, 543, 544, 545, 547, 610, 612, 630, 636, 696, 696, 744, 747, 776, 785, 808, 823, 851, 855, 898, 903, 1177, 1184, 3206, 3225], "permittivity_that_each_adds": [0.03, 0.37, 0.0, 0.1, 0.02, 0.04, 0.1, 0.12, 0.27, 0.01, 0.08, 0.06, 0.01, 0.02, 0.02, 0.05, 0.36, 0.0, 0.23, 0.0, 0.11, 0.08, 0.08, 0.09, 0.07, 0.19, 0.0, 0.05, 0.04, 0.35, 0.05, 0.07, 0.01, 0.06, 0.04, 0.01, 0.03, 0.02, 0.01, 0.11, 0.04, 0.0, 0.08, 0.09, 0.06, 0.01, 0.06, 0.07, 0.01, 0.0, 0.0, 0.01, 0.04, 0.0, 0.02, 0.01, 0.02], "other_optical_frequencies_cm-1": [46, 65, 66, 74, 89, 107, 113, 124, 128, 147, 151, 170, 184, 195, 202, 212, 222, 230, 246, 252, 258, 272, 285, 304, 311, 312, 323, 338, 354, 369, 388, 404, 417, 423, 488, 494, 543, 546, 559, 561, 564, 592, 691, 699, 723, 725, 739, 780, 783, 794, 794, 818, 851, 861, 900, 902, 1176, 1185, 3204, 3217], "highest_polar_longitudinal_frequency_cm-1": 3266}, "structure": {"cell": {"a": 6.073, "b": 9.722, "c": 9.138, "beta": 94.92}, "sites": [["K", "4e", 0.1068, 0.1922, 0.4734], ["H", "4e", 0.0525, 0.5448, 0.2868], ["As", "4e", 0.3422, 0.6119, 0.7558], ["As", "4e", 0.3876, 0.5986, 0.4163], ["O", "4e", 0.1133, 0.56, 0.8228], ["O", "4e", 0.12, 0.6291, 0.3321], ["O", "4e", 0.2985, 0.686, 0.5861], ["O", "4e", 0.335, 0.0698, 0.9948], ["O", "4e", 0.4663, 0.5179, 0.241], ["O", "4e", 0.4902, 0.7325, 0.8621]], "relaxed_in": "r²SCAN", "starting_structure": "a measured one from the Crystallography Open Database"}, "ground_state": {"method": "r²SCAN", "program": "dft", "energy_above_hull_meV_per_atom": 0, "magnetic_order": "none"}, "notes_on_the_results": {"notes": ["Of the 3.90 that the ions add to the mean permittivity, 0.37 comes from the vibration at 93 cm⁻¹ (kinetic energy 85% K), 0.36 from that at 238 cm⁻¹ (71% O and 27% As) and 0.35 from that at 425 cm⁻¹ (52% O and 48% As). The polar vibrations' mean frequency, weighted by what each adds and taken over inverse squares, is 190 cm⁻¹. That leaves out those under 93 cm⁻¹, which together add only 0.03.", "The lowest optical vibration's kinetic energy is 74% O, 13% As and 13% K, and the highest one's 93% H.", "The structure's symmetry forbids piezoelectricity."], "on_the_method": {"known_error": "In our tests against measurements, in r²SCAN, electronic permittivities of main-group and closed-shell compounds were typically 4% too high (65 crystals), and static ones under 20 were 4% off (85, mostly measured at room temperature), but no tested crystal was molecular or hydrogen-bonded."}}, "run_times": {"this_property": ["r²SCAN DFPT Γ-point phonons, permittivity and Born charges with their ground state (40 atoms, 20 k-points, further k-points of its own for the field's response): 2.5 min on 16 vCPUs (Intel Xeon)."]}}